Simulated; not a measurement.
{"formula": "C18H16N2S4", "space_group": "P2_1/c", "property": "Bader charges", "method": {"name": "r²SCAN+rVV10, with Bader's analysis of the density", "program": "our DFT code", "known_error": "In our tests on over 100 crystals, our DFT code's and VASP's mean charges of an element differed by 0.01 e in the median, and by about 0.3 e at most, in perchlorates, where our DFT code's match a calculation with all the electrons."}, "notes": ["Sites are numbered by element in the order of the structure's list, and are given only where an element's atoms differ by 0.05 e or more.", "A Bader charge is not an oxidation state: in a salt it's usually smaller, and in an alloy it also counts how the atoms share the space.", "Our own script averages the atoms' charges, and gives any maximum of the density on a bond between two like atoms of a non-metal or metalloid to those atoms.", "The remaining notes are on the crystal's structure and ground state.", "In a crystal of molecules, the gap in r²SCAN+rVV10 was typically 35 to 45% narrower than by G₀W₀ in our tests."], "values": {"mean_charges_e": {"C": 0.05, "H": 0.05, "N": -1.27, "S": 0.2}, "charges_of_unlike_sites_e": {"C1": 0.03, "C2": -0.03, "C3": -0.09, "C4": -0.04, "C5": 0.46, "C6": -0.04, "C7": 0.39, "C8": -0.24, "C9": -0.01, "H1": 0.09, "H2": 0.01, "H3": 0.05, "H4": 0.02, "H5": 0.08, "H6": 0.05, "H7": 0.05, "H8": 0.07, "S1": 0.16, "S2": 0.24}, "mean_basin_volumes_Å3": {"C": 9.9, "H": 6.3, "N": 14.7, "S": 24.7}}, "structure": {"cell": {"a": 10.74, "b": 4.801, "c": 16.396, "beta": 105.43}, "sites": [["C", "4e", 0.0658, 0.072, 0.0094], ["C", "4e", 0.1165, 0.6659, 0.7374], ["C", "4e", 0.1603, 0.5989, 0.4758], ["C", "4e", 0.1514, 0.6331, 0.1869], ["C", "4e", 0.2128, 0.5398, 0.8009], ["C", "4e", 0.2804, 0.557, 0.1977], ["C", "4e", 0.3014, 0.222, 0.4113], ["C", "4e", 0.343, 0.6184, 0.8113], ["C", "4e", 0.3779, 0.6809, 0.2603], ["H", "4e", 0.0159, 0.6113, 0.7285], ["H", "4e", 0.0553, 0.2219, 0.4799], ["H", "4e", 0.0758, 0.5314, 0.1389], ["H", "4e", 0.1039, 0.1, 0.0778], ["H", "4e", 0.1256, 0.6317, 0.4077], ["H", "4e", 0.1771, 0.6976, 0.0068], ["H", "4e", 0.3046, 0.1024, 0.6575], ["H", "4e", 0.4779, 0.6198, 0.2701], ["N", "4e", 0.1927, 0.1528, 0.3586], ["S", "4e", 0.3212, 0.0501, 0.9961], ["S", "4e", 0.4408, 0.0646, 0.395]], "relaxed_in": "r²SCAN+rVV10", "starting_structure": "a measured one from the Crystallography Open Database"}, "ground_state": {"method": "r²SCAN+rVV10", "program": "our DFT code", "energy_above_hull_meV_per_atom": 171, "magnetic_order": "none"}, "notes_on_the_results": {"notes": ["The remaining notes are on the crystal's structure and ground state.", "Its volume ends 6% smaller than in the measured structure from which it began. The calculation leaves out thermal and zero-point expansion."]}, "run_times": {"this_property": ["Our DFT code, r²SCAN+rVV10 single point with Bader charges (80 atoms, 48 k-points): 29 s on 16 vCPUs (AMD EPYC)."]}}